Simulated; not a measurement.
{"formula": "HfSb2", "space_group": "Pnnm", "property": "Mössbauer parameters", "of": {"nucleus": "121Sb"}, "method": {"name": "r²SCAN", "program": "dft", "known_error": "In our tests its isomer shifts missed 16 measured ones by 0.5 mm/s on average, and its quadrupole couplings missed 83 measured ones of various elements, three of them Sb's, by 10% in the median."}, "notes": ["The parameters are for atoms at rest. Velocities are for the γ ray of 37.13 keV. The coupling is eQVzz, for the ground level's tabulated quadrupole moment Q of −543 mb (Stone, IAEA, INDC(NDS)-0833, 2021). A site's number counts its element's sites in the structure's order.", "The isomer shift is against InSb, from the density at the nucleus by a straight line that is fitted to the measured shifts of 16 sites. In our tests that line put InSb itself at +0.47 mm/s, and not at zero. How well it ranks similar crystals hasn't been tested.", "Spin–orbit coupling is left out, which can move the gradients at and beside Hf and Sb. In our tests it moved some heavy elements' by next to nothing, and Bi's in Bi₂Se₃ by over half.", "Where the asymmetry is near 1, the signs and Vzz's axis say little."], "caution": "Some of these results are doubtful; see the notes after them.", "values": {"sites": {"Sb1": {"isomer_shift_mm_per_s": -0.77, "quadrupole_coupling_mm_per_s": 9.71, "Vzz_1e21_V_per_m2": 22.2, "asymmetry": 0.99}, "Sb2": {"isomer_shift_mm_per_s": -0.47, "quadrupole_coupling_mm_per_s": 13.25, "Vzz_1e21_V_per_m2": -30.2, "asymmetry": 0.51, "Vzz_axis": "at 41° to its shortest bond (to Hf)"}, "Sb3": {"isomer_shift_mm_per_s": -0.72, "quadrupole_coupling_mm_per_s": -13.7, "Vzz_1e21_V_per_m2": 31.2, "asymmetry": 0.79, "Vzz_axis": "at 76° to its shortest bond (to Hf)"}, "Sb4": {"isomer_shift_mm_per_s": 1.07, "quadrupole_coupling_mm_per_s": -0.73, "Vzz_1e21_V_per_m2": 1.67, "asymmetry": 0.55, "Vzz_axis": "at 59° to its shortest bond (to Hf)"}}, "mean_isomer_shift_mm_per_s": -0.22}, "structure": {"cell": {"a": 9.947, "b": 15.057, "c": 3.893}, "sites": [["Hf", "4g", 0.021, 0.2516, 0], ["Hf", "4g", 0.1672, 0.9934, 0], ["Sb", "4g", 0.1182, 0.4424, 0], ["Sb", "4g", 0.2687, 0.8025, 0], ["Sb", "4g", 0.3387, 0.1572, 0], ["Sb", "4g", 0.487, 0.6041, 0]], "relaxed_in": "r²SCAN", "starting_structure": "a measured one from the Crystallography Open Database"}, "ground_state": {"method": "r²SCAN", "program": "dft", "energy_above_hull_meV_per_atom": 0, "magnetic_order": "none"}, "notes_on_the_results": {"notes": ["At Sb1 the asymmetry is so near 1 that the quadrupole coupling and Vzz have no sign.", "By Löwdin's projections, Sb1's valence shell holds 1.65 s and 3.37 p electrons, of which the p orbital along the axis of Vzz holds 0.98 electrons, and the two across it 1.20 each on average; Sb2's valence shell holds 1.60 s and 3.31 p electrons, of which the p orbital along the axis of Vzz holds 1.29 electrons, and the two across it 1.01 each on average; Sb3's valence shell holds 1.67 s and 3.40 p electrons, of which the p orbital along the axis of Vzz holds 0.97 electrons, and the two across it 1.21 each on average. These counts move charge from anions to cations, so they compare only between sites with like neighbours, and to about 0.03 electron. In our tests such counts followed large changes of a gradient, but not always those of about 10%. In a few test crystals an s electron was worth about −19 mm/s of shift, and a p electron +1."]}, "run_times": {"this_property": ["r²SCAN single point with electric field gradients, 2 runs (24 atoms): 44 s (168 k-points) and 75 s (330 k-points) on 16 vCPUs (AMD EPYC).", "r²SCAN single point (24 atoms, 168 k-points): 64 s on 16 vCPUs (AMD EPYC).", "Together these used 49 vCPU-minutes."]}}